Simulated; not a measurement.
{"material": "amorphous B₆₈H₁₂C₁₁N₉ at 2.025 g/cm³", "family": "covalent amorphous films", "design": {"base": "B", "second": "N", "second_percent": 9, "third": "H", "third_percent": 12, "fourth": "C", "fourth_percent": 11, "packing": 78}, "nominal_atomic_percent": {"B": 68.0, "C": 11.0, "H": 12.0, "N": 9.0}, "method": "One cell of this glass, which learned potentials quenched from the melt and DFT then relaxed. One cell's values scatter about the glass's. Springs hindered gas molecules from forming while it was hot, and where there is Si they also hinder any O from bonding to C or H. The density is an input. So fast a quench leaves far more dangling bonds than a real film has, and the composition may really crystallise or unmix. VASP then calculated the cells in r²SCAN+rVV10 at one k-point, without spin. A cell counts as relaxed if no force is over 0.15 eV/Å. A learned potential proposes how the ions follow a strain or a field, and directions in which it slides are pinned. That can leave one cell's modulus a fifth too high. The moduli are Voigt's averages, an upper bound. Neighbours are counted within 0.4 Å of the sum of their covalent radii but not across four-membered rings, and their means are over the atoms other than hydrogen. The mean bond length averages each kind of bond's median, and leaves out bonds to hydrogen. The formation energy is from the elements' crystals and molecules, whose runs had their own cutoff and k-meshes, with no correction. The electrons' responses are plain r²SCAN's. The spectrum is of independent electrons on a finer mesh, with the empty bands raised by HSE06's shift. The index is at 633 nm, from ε∞ in a finite field, with that spectrum's dispersion. A defect's absorption can pull a cell's index below √ε∞.", "check_against_measurements": {"summary": "Against measurements on deposited films, at their measured densities, this method's mean error, and its root-mean-square error in a change, were: Young's modulus 15% high and 31% (9 cases, and 4 with no value); index 31% high and 76% (10 cases, and 7 with no value); dielectric constant κ 4% low and 23% (13 cases, and 1 with no value). Over amorphous materials of all sorts, they were 1% high and 2% for 50 bond lengths, and 1% high and 13% for 53 coordination numbers. The index did no better than predicting no change. No formation energy or thermal conductivity was compared.", "properties": {"Young's modulus": {"bar": "missed, with an error in a change of 31%, against a bar of 22% and 143% for predicting no change", "least_change_taken_as_resolved": "37%"}, "dielectric constant κ": {"bar": "missed, with an error in a change of 23%, against a bar of 15% and 40% for predicting no change", "least_change_taken_as_resolved": "27%"}, "mean bond length": {"bar": "missed, with an error in a change of 2.7% among films, against a bar of 2% and 22% for predicting no change", "least_change_taken_as_resolved": "4%"}, "mean coordination number": {"bar": "missed, with an error in a change of 13% (15% among films), against a bar of 10% and 69% for predicting no change", "least_change_taken_as_resolved": "17%"}}, "failed": {"refractive index": "an error in a change of 76%, against a bar of 3.5% and 18% for predicting no change"}}, "atoms_in_the_cell": {"B": 75, "C": 12, "H": 13, "N": 10}, "density_g_per_cm3": 2.025, "youngs_modulus_gpa": 209.506, "mean_coordination": 4.763, "mean_bond_length_angstrom": 1.709, "formation_energy_ev_per_atom": 0.008, "pressure_gpa": -2.403, "bulk_modulus_gpa": 123.988, "shear_modulus_gpa": 85.978, "failures": [], "structure_from_the_learned_potential": {"cubic_cell_side_angstrom": 9.686, "positions_angstrom": {"B": [[1.842, 8.083, 8.681], [0.11, 0.165, 4.425], [6.85, 1.645, 8.518], [2.336, 0.894, 0.933], [8.574, 1.916, 8.001], [8.895, 8.628, 5.427], [5.943, 9.066, 4.809], [8.814, 7.428, 6.766], [4.535, 5.294, 1.655], [9.217, 2.474, 2.751], [3.117, 1.738, 6.056], [6.312, 8.69, 6.786], [7.865, 8.806, 6.792], [1.276, 0.062, 3.095], [8.595, 4.196, 2.845], [1.956, 4.036, 4.172], [7.648, 4.374, 4.293], [2.378, 0.285, 6.534], [9.601, 0.575, 8.491], [7.514, 8.935, 2.563], [0.789, 1.728, 3.852], [7.866, 0.308, 8.007], [3.797, 7.561, 2.137], [5.215, 2.938, 2.099], [2.012, 5.839, 1.979], [3.131, 9.505, 3.772], [9.456, 6.119, 0.95], [2.891, 3.351, 2.009], [1.659, 7.273, 5.825], [8.711, 4.386, 5.779], [7.464, 5.881, 2.181], [0.528, 3.913, 3.24], [8.773, 1.687, 4.374], [9.024, 6.901, 5.12], [2.428, 1.354, 3.273], [0.467, 3.956, 6.651], [1.039, 8.999, 5.935], [6.9, 0.076, 9.472], [8.841, 2.76, 6.529], [4.903, 1.242, 6.411], [9.668, 0.351, 0.578], [7.932, 7.768, 4.115], [5.739, 8.551, 3.073], [2.652, 8.686, 5.263], [4.155, 2.5, 7.508], [3.482, 7.768, 8.007], [2.15, 6.782, 7.478], [1.39, 8.068, 0.735], [0.769, 4.811, 5.131], [6.457, 2.015, 2.428], [8.07, 9.66, 4.178], [6.972, 7.298, 2.851], [6.312, 2.946, 6.155], [4.383, 4.765, 6.148], [7.773, 2.871, 5.255], [0.773, 7.807, 7.281], [5.59, 6.342, 4.98], [3.717, 1.522, 4.461], [7.121, 7.106, 7.131], [8.033, 0.033, 1.155], [2.094, 3.674, 5.853], [1.161, 9.495, 7.665], [8.573, 9.03, 9.281], [2.249, 2.407, 4.669], [3.361, 7.174, 6.252], [6.563, 0.325, 3.531], [9.125, 4.935, 8.827], [7.984, 5.962, 6.143], [8.056, 2.661, 9.584], [7.057, 1.512, 0.827], [3.761, 8.847, 6.635], [8.818, 1.726, 1.211], [7.65, 2.788, 3.436], [9.06, 7.561, 8.604], [2.848, 9.424, 8.135]], "C": [[6.3, 4.971, 4.817], [1.31, 9.47, 1.442], [1.87, 4.385, 2.568], [3.376, 3.824, 6.885], [3.009, 0.913, 9.174], [5.178, 9.41, 6.204], [5.733, 2.213, 7.379], [4.199, 8.866, 2.605], [6.23, 7.569, 4.303], [9.549, 1.88, 9.422], [8.39, 4.988, 1.442], [8.042, 4.242, 0.054]], "H": [[2.904, 4.27, 7.763], [7.069, 4.618, 9.401], [6.658, 6.836, 8.198], [5.714, 1.212, 3.14], [4.585, 2.197, 4.002], [4.295, 9.562, 1.762], [1.995, 5.7, 7.88], [1.049, 6.566, 3.956], [5.623, 5.664, 1.344], [5.946, 9.032, 9.456], [0.684, 3.4, 8.598], [4.384, 7.349, 8.659], [3.489, 2.781, 9.52]], "N": [[4.357, 6.158, 5.758], [1.017, 6.735, 1.459], [9.186, 6.327, 9.24], [3.525, 2.05, 8.81], [3.483, 6.277, 1.88], [0.772, 6.366, 4.916], [2.699, 1.917, 1.891], [5.612, 4.126, 5.632], [4.271, 3.885, 1.753], [0.475, 4.281, 8.089]]}}, "structure_relaxed_by_dft": {"cubic_cell_side_angstrom": 9.686, "positions_angstrom": {"B": [[1.861, 8.09, 8.698], [0.119, 0.183, 4.393], [6.798, 1.618, 8.564], [2.391, 0.896, 0.962], [8.487, 1.909, 8.006], [9.009, 8.618, 5.378], [5.996, 9.125, 4.818], [8.866, 7.403, 6.758], [4.496, 5.319, 1.563], [9.174, 2.459, 2.697], [3.094, 1.735, 6.111], [6.429, 9.011, 6.857], [7.922, 8.776, 6.697], [1.277, 0.065, 3.072], [8.542, 4.156, 2.792], [1.9, 3.947, 4.138], [7.647, 4.337, 4.258], [2.409, 0.265, 6.516], [9.566, 0.538, 8.429], [7.49, 8.942, 2.541], [0.762, 1.749, 3.782], [7.825, 0.268, 8.003], [3.776, 7.563, 2.073], [5.208, 2.952, 2.076], [1.976, 5.832, 2.007], [3.129, 9.453, 3.793], [9.446, 6.109, 0.975], [2.902, 3.36, 2.023], [1.715, 7.237, 5.876], [8.675, 4.332, 5.717], [7.499, 5.951, 2.13], [0.47, 3.907, 3.23], [8.733, 1.636, 4.312], [9.078, 6.91, 5.071], [2.43, 1.33, 3.298], [0.37, 4.094, 6.729], [1.103, 8.942, 5.967], [6.889, 0.005, 9.485], [8.501, 2.863, 6.629], [4.825, 1.36, 6.26], [0.0, 0.339, 0.55], [7.934, 7.78, 4.097], [5.727, 8.585, 3.049], [2.725, 8.634, 5.298], [4.134, 2.512, 7.481], [3.524, 7.801, 8.06], [2.219, 6.783, 7.533], [1.387, 8.068, 0.722], [0.794, 4.746, 5.143], [6.382, 1.958, 2.391], [8.022, 9.641, 4.281], [6.96, 7.33, 2.82], [6.315, 2.943, 6.182], [4.44, 4.818, 6.191], [7.772, 2.833, 5.155], [0.819, 7.788, 7.313], [5.682, 6.394, 5.048], [3.744, 1.479, 4.518], [7.19, 7.148, 7.026], [8.056, 0.021, 1.147], [2.204, 3.669, 5.832], [1.178, 9.486, 7.66], [8.579, 9.018, 9.285], [2.255, 2.38, 4.745], [3.447, 7.209, 6.312], [6.556, 0.38, 3.491], [9.129, 4.922, 8.835], [7.992, 5.992, 5.988], [8.009, 2.656, 9.588], [7.034, 1.475, 0.801], [3.834, 8.875, 6.679], [8.785, 1.693, 1.205], [7.606, 2.76, 3.384], [9.118, 7.546, 8.617], [2.869, 9.446, 8.156]], "C": [[6.333, 4.981, 4.836], [1.335, 9.491, 1.432], [1.855, 4.366, 2.567], [3.42, 3.906, 6.893], [3.041, 0.941, 9.189], [5.219, 9.525, 6.215], [5.726, 2.305, 7.434], [4.192, 8.858, 2.567], [6.238, 7.61, 4.285], [9.53, 1.884, 9.394], [8.303, 4.948, 1.414], [7.995, 4.236, 0.023]], "H": [[2.91, 4.328, 7.762], [7.044, 4.626, 9.31], [6.523, 6.948, 8.0], [5.592, 1.239, 3.094], [4.496, 2.277, 4.031], [4.265, 9.585, 1.742], [2.06, 5.713, 7.961], [1.172, 6.49, 3.985], [5.545, 5.711, 1.165], [5.953, 8.946, 9.518], [0.694, 2.559, 9.334], [4.402, 7.398, 8.76], [3.456, 2.851, 9.479]], "N": [[4.452, 6.207, 5.822], [0.987, 6.745, 1.501], [9.174, 6.323, 9.282], [3.516, 2.09, 8.804], [3.436, 6.276, 1.838], [0.842, 6.32, 4.939], [2.754, 1.915, 1.931], [5.639, 4.147, 5.637], [4.272, 3.908, 1.733], [0.463, 4.423, 8.031]]}}, "run_times": ["melt and quenches on learned NEPs in LAMMPS, and an anneal on PET-MAD-S 1.6, 6 runs (106 to 110 atoms): 5,816 to 6,937 s each on 4 vCPUs (AMD EPYC).", "r²SCAN+rVV10 relaxation in VASP, 6 runs (106 to 110 atoms): 526 to 1,326 s each on 16 vCPUs (AMD EPYC, Intel Xeon).", "r²SCAN response to a field in VASP, 4 runs (106 to 110 atoms): 866 to 1,137 s each on 16 vCPUs (AMD EPYC).", "r²SCAN+rVV10 force constants in VASP, 4 runs (106 to 110 atoms): 509 to 651 s each on 16 vCPUs (AMD EPYC).", "r²SCAN+rVV10 elastic constants in VASP, 6 runs (106 to 110 atoms): 669 to 1,182 s each on 16 vCPUs (AMD EPYC, Intel Xeon).", "HSE06 levels in VASP, 4 runs (106 to 110 atoms): 73 to 122 s each on 16 vCPUs (AMD EPYC).", "r²SCAN optical spectrum in VASP, 4 runs (106 to 110 atoms): 195 to 362 s each on 16 vCPUs (AMD EPYC, Intel Xeon)."]}